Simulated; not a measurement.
{"formula": "Zr3O", "space_group": "R-3c", "property": "Raman spectrum", "method": {"name": "harmonic modes at Γ, from force constants by perturbation theory in r²SCAN", "program": "The DFT code, with our own scripts for the modes and their symmetries", "known_error": "In our tests on 8 metals, half of 23 measured Raman lines were met within 2.1%, but three were 13 to 15% off."}, "notes": ["The lines' areas aren't calculated.", "The k-points can move a metal's low modes far: in our tests a denser mesh raised one by half in one metal, and made a large imaginary one real in another."], "caution": "Some of these results are doubtful; see the notes after them.", "values": {"lines_allowed_by_symmetry": 4, "strongest_line_cm-1": null, "strongest_line_percent_of_area": null, "strongest_line_efficiency_1e-9_per_cm_per_sr": null, "total_efficiency_1e-9_per_cm_per_sr": null, "lines": [{"frequency_cm-1": 114, "symmetry": "Eg", "kinetic_energy_and_motion": "Zr 100%"}, {"frequency_cm-1": 175, "symmetry": "Eg", "kinetic_energy_and_motion": "Zr 100%"}, {"frequency_cm-1": 190, "symmetry": "A1g", "kinetic_energy_and_motion": "Zr 100%"}, {"frequency_cm-1": 199, "symmetry": "Eg", "kinetic_energy_and_motion": "Zr 100%"}], "optical_modes_by_where_symmetry_allows_them": {"Raman": "A1g + 3Eg", "infrared": "2A2u + 4Eu", "neither Raman nor infrared": "2A1u + 2A2g"}}, "structure": {"cell": {"a": 5.656, "c": 15.581}, "sites": [["Zr", "18e", 0.3419, 0, 0.25], ["O", "6b", 0, 0, 0]], "relaxed_in": "r²SCAN", "starting_structure": "a measured one from the Crystallography Open Database"}, "ground_state": {"method": "r²SCAN", "program": "dft", "energy_above_hull_meV_per_atom": 0, "magnetic_order": "none"}, "notes_on_the_results": {"notes": ["In r²SCAN the crystal has no gap, so any laser would be in resonance.", "A separate calculation of its harmonic spectrum, by frozen waves, found no imaginary mode at its own wavevectors."]}, "run_times": {"this_property": ["r²SCAN DFPT Γ-point phonons with their ground state (8 atoms, 9×9×9 k-mesh): 5.6 min on 16 vCPUs (AMD EPYC)."]}}